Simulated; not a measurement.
{"formula": "Cr2RuC", "space_group": "R3m", "property": "orbital make-up of the electronic states", "method": {"name": "r²SCAN, with Löwdin's projections of the states", "program": "our DFT code", "known_error": "In our tests on 61 crystals, our DFT code and VASP agreed within 0.05 eV on a centre and 1 point on a share nine times in ten, but another choice of orbitals often changes a share by 10 to 60% of itself, and typically moves a centre by 0.1 eV, or by 0.3 for an early metal's d and 0.7 for a metal's p."}, "notes": ["Our DFT code projects the states on free atoms' orbitals, made orthogonal by Löwdin's method, and our own script averages over energy, so counts and shares are approximate.", "A shell's centre is the mean energy of the middle 80% of its filled states, over all its element's atoms, and its marks are the means around their 10% and 90% points. Its count includes its share of the bonds, so a formally empty shell has one too.", "Energies are from the Fermi level, and states are counted down to −12 eV, or −17 for Cr 3d and C 2p. A shell may have gaps between its marks, so its centre is a mean and needn't be a level. Weight in a distant band can pull a mark far out, and the centre too.", "Densities of states are of both spins, and are converged to about 5%, except beside narrow peaks and in dips. Those at the Fermi level are averaged over about 0.1 eV, so beside a steep edge they take in its tail.", "The rest of the states lies in shells that aren't named, such as most elements' outer s, or in no orbital, as between the atoms. Most metals' empty p shells aren't projected on, so their neighbours' counts and shares take in part of that weight.", "The remaining notes are on the crystal's structure and ground state.", "r²SCAN puts the magnetic metals Cr, Fe and Co too low in energy beside many of their compounds, so one that has been made can seem unstable, most of all where that element is among its competing phases.", "r²SCAN can give a metal moments that are too large, or that the real one lacks, and can choose the wrong order."], "caution": "The crystal's structure or ground state is in some doubt; see the notes after the results.", "values": {"filled_shells": {"Cr 3d": {"electrons_per_atom": 5.0, "centre_eV": -2.78, "lower_mark_eV": -6.6, "upper_mark_eV": -0.5}, "Ru 4d": {"electrons_per_atom": 7.2, "centre_eV": -2.76, "lower_mark_eV": -4.6, "upper_mark_eV": -0.8}, "C 2p": {"electrons_per_atom": 3.2, "centre_eV": -5.25, "lower_mark_eV": -7.0, "upper_mark_eV": -2.9}}, "states_at_the_fermi_level_per_eV_per_atom": 0.73, "mean_states_per_eV_per_atom_in_ranges_from_the_fermi_level": {"−1.5 to 0 eV": 0.91, "−0.3 to 0 eV": 0.73, "0 to 0.3 eV": 0.76, "0 to 1.5 eV": 0.96}, "shares_at_the_fermi_level_percent": {"Cr 3d": 69, "Ru 4d": 23, "C 2p": 4, "the rest": 4}, "states_at_the_fermi_level_per_eV_per_atom_of_its_element": {"Cr 3d": 1.01, "Ru 4d": 0.68, "C 2p": 0.11}}, "structure": {"cell": {"a": 2.782, "c": 19.197}, "sites": [["Cr", "3a", 0, 0, 0], ["Cr", "3a", 0, 0, 0.2164], ["Ru", "3a", 0, 0, 0.4411], ["C", "3a", 0, 0, 0.6064]], "relaxed_in": "r²SCAN", "starting_structure": "a calculated one from the Alexandria database"}, "ground_state": {"method": "r²SCAN", "program": "our DFT code", "energy_above_hull_meV_per_atom": 70, "magnetic_order": "antiferromagnetic"}, "notes_on_the_results": {"notes": ["Within 1.5 eV of the Fermi level the density of states, per eV and atom and averaged over about 0.1 eV, is highest (1.22) at the upper end of that range. Within 1.5 eV of the Fermi level it is lowest (0.72) at +0.05 eV.", "The remaining notes are on the crystal's structure and ground state.", "In its magnetic order, a distortion strains the crystal by up to 0.2% and shifts atoms by up to 0.01 Å, which is averaged out in the structure that is given."]}, "run_times": {"this_property": ["Our DFT code, r²SCAN single point with density of states (8 atoms, 624 k-points, 3,696-point k-mesh for the density of states, spin-polarised): 1.7 min on 16 vCPUs (AMD EPYC)."]}}